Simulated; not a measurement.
{"formula": "Ag5(SeO4)F2", "space_group": "Amm2", "property": "optical response and colour of a metal", "method": {"name": "r²SCAN", "program": "dft", "known_error": "In our tests on 21 metals, its reflectance near 633 nm missed the measured one by 4 percentage points in the median, but by 19 to 28 in copper, TiN and AuAl₂, and in an earlier test by 38 in VN."}, "notes": ["The spectrum is that of independent particles, without local fields or spin–orbit coupling. The free electrons' damping isn't calculated, but taken as 0.1 eV. The transitions between bands are smeared by 0.1 eV, and their lifetimes, which would smooth peaks and dips, are left out.", "A reflectance is a flat surface's at normal incidence, and the colour is that of its mirror reflection in daylight. They and ε are means over polarisations. The film is free-standing and has that mean ε, and the sunlight is AM1.5G. The sphere is far smaller than the wavelength, and a value for a range is a mean over photon energy. The dip is the lowest clear local minimum from 390 to 750 nm, and its place is only rough.", "r²SCAN puts the filled d bands of Ag too high, so any transitions from them begin too low, in a true metal by some tenths of an eV.", "The lowest plasmon is taken as the first energy at which ε₁ rises through zero with an ε₂ under 2, or under 5 if that zero is sharp. The strongest peak of energy loss can lie far higher."], "caution": "The crystal's structure or ground state is in some doubt; see the notes after the results.", "values": {"unscreened_plasma_energy_of_free_electrons_eV": 2.73, "least_unscreened_plasma_energy_over_polarisations_eV": 1.66, "polarisation_of_plasmon_and_onset": "along b", "lowest_plasmon_eV": 1.61, "interband_onset_eV": 3.09, "width_of_clear_window_above_plasmon_eV": 1.48, "reflectance_percent": {"450 nm": 9, "550 nm": 6, "633 nm": 5, "650 nm": 5}, "permittivity_at_633_nm": {"ε1": 1.5, "ε2": 0.78}, "dip_in_reflectance": {"wavelength_nm": 610, "reflectance_percent": 4}, "interband_ε2": {"0.5 eV": 0.0, "0.75 eV": 0.0, "1 eV": 1.5, "1.25 eV": 4.0, "1.5 eV": 2.0, "2 eV": 0.63, "3 eV": 1.1, "5 eV": 1.8}, "colour_CIELAB": {"L*": 29, "a*": -1, "b*": -13, "C*": 13}, "sunlight_absorbed_by_an_opaque_piece_percent": 70, "daylight_through_a_10_nm_film_percent": 92, "width_of_hyperbolic_range_eV": 0.48, "absorption_of_a_small_sphere_in_water_um2_per_um3": {"400 to 700 nm": 6.0, "700 to 1350 nm": 25}, "mean_interband_ε2_from_800_to_2500_nm": 1.7}, "structure": {"cell": {"a": 6.571, "b": 10.768, "c": 5.31}, "sites": [["Ag", "2a", 0, 0, 0], ["Ag", "8f", 0.2769, 0.1901, 0.5032], ["Se", "2b", 0.5, 0, 0.0725], ["O", "4c", 0.2942, 0, 0.2637], ["O", "4e", 0.5, 0.1293, 0.8942], ["F", "4d", 0, 0.1874, 0.786]], "relaxed_in": "r²SCAN", "starting_structure": "a calculated one from the Alexandria database"}, "ground_state": {"method": "r²SCAN", "program": "dft", "energy_above_hull_meV_per_atom": 125, "magnetic_order": "none"}, "notes_on_the_results": {"notes": ["The free electrons' plasma energy is 2.73 eV (1.7 along a, 3.3 along b and 2.9 along c). The plasmon is given for light polarised along b, where the crystal conducts best. With the transitions between bands, the lowest plasmon lies at 1.61 eV, where that polarisation's ε₁ rises through zero and ε₂, with the free electrons' part, is 0.46. By axis, the lowest plasmons are: 0.57 eV along a, 1.61 eV along b and 1.37 eV along c.", "Up to 8 eV, the mean ε₂ of the transitions between bands has a local peak of 4.0 at 1.2 eV. For light polarised along b, the ε₂ of the transitions between bands first reaches 1 at 3.09 eV. It stays under 1 from the plasmon up to 3.09 eV, which is a clear window of 1.48 eV.", "At 633 nm, depending on the polarisation, it reflects 8% along a, 1% along b and 4% along c, a contrast of 7 points.", "Between 0.5 and 5 eV, a small sphere of it in water absorbs with its most prominent peak at 1.20 eV, where its cross-section for each volume is 73 μm² per μm³ and ε is −3.5 + 0.65i for the polarisation that absorbs most. The sphere's plasmon needs ε₁ near −3.5 and a small ε₂.", "From 0.62 eV to 1.10 eV the crystal is hyperbolic: ε₁ is negative for one polarisation and positive for another, and in both larger in size than ε₂. The loss matters least at 0.91 eV, where ε is 9.1 + 1.3i along a, −9.2 + 1.5i along b and −5.9 + 1.1i along c. Its lower end is set by the positive ε₁, and just beyond it ε is 1.1 + 1.2i along a. Its upper end is set by the positive ε₁, and just beyond it ε is 9.8 + 11i along a.", "The remaining notes are on the crystal's structure and ground state.", "Started from a learned potential's guess instead, DFT relaxes the crystal into another form, with space group Amm2 and 14.63 Å³ per atom, which is 20 meV per atom lower, and which the energy above the hull doesn't count."]}, "run_times": {"this_property": ["r²SCAN single point with independent-particle optics (12 atoms, 320 k-points, 80-point k-mesh for the optics, 132 bands, k·p interpolation between the k-points): 3.0 min on 4 vCPUs (Intel Xeon)."]}}